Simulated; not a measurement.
{"formula": "Ba2InO3Br", "space_group": "P4/nmm", "property": "quasiparticle band gap", "method": {"name": "G₀W₀ from r²SCAN, without phonons or spin–orbit coupling, but for the values that name the coupling", "program": "dft", "known_error": "In our tests on 25 oxides such as SnO₂, CaO and LaAlO₃, G₀W₀ from r²SCAN missed 12 measured band gaps by 0.4 eV on average, either way, and lay 0.3 above 13 edges of absorption."}, "notes": ["For the gap with spin–orbit coupling, each band edge is moved as the coupling moves it in r²SCAN.", "Excitons absorb light below this gap: by some tens of meV in a covalent semiconductor, by up to several tenths of an eV in an oxide, and by 1 to 4 eV where molecular ions or separate groups, such as NO₂⁻ or VO₄³⁻, hold them.", "The DFT code gives the quasiparticle levels, and our own scripts extrapolate them in plane waves and k-points and interpolate them onto a denser mesh of k-points."], "values": {"band_gap_eV": 3.7, "gap_type": "indirect", "valence_top_at": "M", "conduction_bottom_at": "Γ", "least_direct_gap_eV": 4.31, "least_direct_gap_at": "Γ", "numerical_error_eV": 0.08, "quasiparticle_weight_at_valence_top": 0.77, "quasiparticle_weight_at_conduction_bottom": 0.83, "gap_between_the_same_states_in_r²SCAN_eV": 2.53, "gap_between_the_same_states_with_bare_exchange_eV": 10.5, "band_gap_with_spin_orbit_eV": 3.7, "least_direct_gap_with_spin_orbit_eV": 4.27}, "structure": {"origin_choice": 2, "cell": {"a": 4.26, "c": 15.612}, "sites": [["Ba", "2c", 0.25, 0.25, 0.0912], ["Ba", "2c", 0.25, 0.25, 0.3374], ["In", "2c", 0.25, 0.25, 0.7947], ["O", "2c", 0.25, 0.25, 0.9284], ["O", "4f", 0.75, 0.25, 0.2277], ["Br", "2c", 0.25, 0.25, 0.5779]], "relaxed_in": "r²SCAN", "starting_structure": "a calculated one from the Materials Project"}, "ground_state": {"method": "r²SCAN", "program": "dft", "energy_above_hull_meV_per_atom": 0, "band_gap_eV": 2.53, "magnetic_order": "none"}, "notes_on_the_results": {"notes": ["On 36 k-points, with the screening and the empty bands cut off at 100 eV, G₀W₀'s gap is an unconverged 3.29 eV. Extrapolating the mesh, from 16 and 36 points, changes that by −0.01 eV. Extrapolating the basis, by runs with harder PAW files and cutoffs of up to 260 eV on a coarser mesh, and by a remainder that is fitted to higher cutoffs in small cells, changes it by +0.41 eV. The numerical error is about ±0.08 eV, mostly from the basis.", "Spin–orbit coupling changes r²SCAN's gap by under 0.02 eV."]}, "run_times": {"this_property": ["G₀W₀@r²SCAN quasiparticle energies with their ground state, 4 runs (14 atoms): from 40 s (4 k-points, 701 bands, 100 eV screening cutoff) to 4.9 min (4 k-points, 1,440 bands, 165 eV screening cutoff) on 4 vCPUs (Intel Xeon), summing to 7.3 min.", "G₀W₀@r²SCAN quasiparticle energies with their ground state, 2 runs (14 atoms): 27 s (36 k-points, 701 bands, 100 eV screening cutoff) and 52 s (4 k-points, 2,773 bands, 260 eV screening cutoff) on 16 vCPUs (AMD EPYC).", "r²SCAN single point with band energies (14 atoms, 32 k-points, bands at 10 k-points): 11 s on 4 vCPUs (Intel Xeon).", "r²SCAN+SOC single point with band energies (14 atoms, 32 k-points, with a search for the band edges over many further k-points): 20 s on 16 vCPUs (Intel Xeon).", "Together these used 57 vCPU-minutes."]}}